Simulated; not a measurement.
{"formula": "AgMnS2", "space_group": "Cm", "property": "altermagnetism and spin splitting", "method": {"name": "r²SCAN", "program": "dft", "known_error": "Its classing of a given order agreed with a second analysis for all 137 antiferromagnets in our tests, so it is as sure as the calculated order and structure."}, "notes": ["These values belong to the calculated collinear order, which may well not be the real one, and another order would have others.", "In the calculated order, spins are opposed in all of the Mn–Mn pairs at 3.53 Å and in none at 3.63 Å. The real crystal's pattern can be another.", "The remaining notes are on the crystal's structure and ground state.", "Without a U, r²SCAN can turn an insulating sulfide or selenide with moments into a metal, as r²SCAN did GaV₄S₈ in our tests, though most such metals had no gap in HSE06 either.", "r²SCAN can give a metal moments that are too large, or that the real one lacks, and can choose the wrong order."], "caution": "The crystal's structure or ground state is in some doubt; see the notes after the results.", "structure": {"cell": {"a": 6.054, "b": 3.626, "c": 6.821, "beta": 91.25}, "sites": [["Ag", "2a", 0, 0, 0], ["Mn", "2a", 0.2746, 0, 0.5355], ["S", "2a", 0.6003, 0, 0.7425], ["S", "2a", 0.9432, 0, 0.3487]], "relaxed_in": "r²SCAN", "starting_structure": "a calculated one from the Alexandria database"}, "values": {"is_altermagnet": false, "largest_spin_moment_within_a_sphere_μB": 3.68}, "ground_state": {"method": "r²SCAN", "program": "dft", "energy_above_hull_meV_per_atom": 26, "magnetic_order": "antiferromagnetic"}, "notes_on_the_results": {"notes": ["It isn't an altermagnet, since a translation takes one spin's atoms to the other's, which makes the two spins' bands the same at every k-point. None of the orders that were searched is one.", "The remaining notes are on the crystal's structure and ground state.", "The crystal's relaxation began in space group P3m1 with 4 atoms in the primitive cell, and didn't keep that symmetry.", "Against the structure on which the magnetic orders were first compared, the lowest one's relaxation strains the crystal by up to 2.5% and shifts atoms by up to 0.28 Å."]}}